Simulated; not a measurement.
{"formula": "AlGeO3", "space_group": "P-31m", "property": "point defect", "of": {"defect": "Cl on O's site"}, "method": {"name": "HSE06 supercell at one k-point, with the atoms held where r²SCAN left them after a search in PBEsol, and corrected for its size", "program": "VASP 6.6.1, with our DFT code for the band gap and the permittivities, and pydefect 0.10.1 for the correction", "known_error": "Twenty donors' levels were 0.13 eV from measured ones on average, but the eight deeper than 0.1 eV were 0.3 off and the worst 1.2."}, "notes": ["Charges from +1 to −1 were calculated, in a supercell of 80 atoms whose images lie 9.6 Å apart. There, at one mean-value k-point, away from Γ, VASP relaxed twelve defect structures with PBEsol, and then, with r²SCAN, the best at each charge that the defect held. A relaxation stops, often at its first step in the second functional, once it is predicted to gain under 4 meV more in the first or 8 meV in the second, and that gain is counted. One that runs out of steps may have up to 50 meV left. The size correction (after Kumagai and Oba) uses a static permittivity of 6.8 to 9.9 by axis.", "Only the nearest neighbours are listed, so longer bonds may be left out.", "The remaining notes are on the crystal's structure and ground state.", "The gap in r²SCAN is typically 20 to 30% too narrow, by our tests."], "caution": "Some of these results are doubtful; see the notes after them.", "values": {"host_band_gap_eV": 5.04, "stable_charges": [1, -1], "further_charges_may_be_stable": true, "transition_levels": [{"charges": "+1/-1", "above_valence_band_eV": 3.6, "below_conduction_band_eV": 1.44}]}, "structure": {"cell": {"a": 4.822, "c": 5.785}, "sites": [["Al", "2c", "1/3", "2/3", 0], ["Ge", "2e", 0, 0, 0.2916], ["O", "6k", 0.3446, 0, 0.1798]], "relaxed_in": "r²SCAN", "starting_structure": "a calculated one from the Open Quantum Materials Database"}, "ground_state": {"method": "r²SCAN", "program": "our DFT code", "energy_above_hull_meV_per_atom": 19, "magnetic_order": "none"}, "notes_on_the_results": {"notes": ["VASP then ran HSE06 on three of the defect's structures and on the perfect cell, with the atoms held. Those are the states that were stable in r²SCAN or might become so, and the hybrid hasn't tested any other charge. The valence-band top is the perfect cell's highest level, moved by r²SCAN's step from its k-point to the true top, and the gap of 5.0 eV is HSE06's by our DFT code.", "As the Fermi level rises through the gap, the defect's charge goes from +1 to −1. (+1/−1) lies 3.60 eV above the valence-band top and 1.44 eV below the conduction-band bottom. It takes more than one electron at once, but there the charge 0 lies 0.05 eV higher, so near that a negative U isn't shown.", "Counting from the valence-band top, the study from r²SCAN's energies, in the same gap, has (+1/0) at 3.49 eV; (0/−1) at 3.50 eV.", "At a charge of +1, it has 1 Ge at 2.26 Å and 2 Al at 2.48 Å, where O had 1 Ge at 1.78 Å and 2 Al at 1.89 Å, and lies 0.7 Å off the site. At a charge of −1, it has 2 Al at 2.29 Å and 2 O at 2.77 Å, where O had 1 Ge at 1.78 Å, 2 Al at 1.89 Å and 2 O at 2.74 Å (of which 1 Ge is now 3.33 Å away), and lies 0.6 Å off the site, and one Ge atom has moved 1.6 Å away from the defect's site.", "HSE06 often makes so wide a gap too narrow, by a few tenths of an eV or, in the widest, by over 2 eV, so levels may lie further from one edge or both than is given, and one just inside the true gap may be missed."]}, "run_times": {"this_property": ["Our DFT code, r²SCAN single point (10 atoms, 81 k-points): 8 s on 4 vCPUs (AMD EPYC 7R43).", "Our DFT code, HSE06 single point with band energies (10 atoms, 4×4×4 k-mesh, bands at 1 k-point): 8 s on 16 vCPUs (AMD EPYC).", "Our DFT code, r²SCAN single point with band energies (10 atoms, 180 k-points, bands at 4 k-points): 6 s on 4 vCPUs (Intel Xeon 6975P-C).", "Our DFT code, r²SCAN DFPT Γ-point phonons, permittivity and Born charges with their ground state (10 atoms, 81 k-points, further k-points of its own for the field's response): 22 s on 4 vCPUs (AMD EPYC 9R45).", "pydefect, finite-size charge corrections, 13 runs: 2 to 3 s each on 4 vCPUs (AMD EPYC), summing to 33 s.", "Its runs, timed or not, include those on the perfect crystal, and the semilocal search for the defect's structures."]}}